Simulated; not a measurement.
{"material": "amorphous SiO₂/largely crystalline HfO₂ with an oxide layer of 75% Zr and 25% Pm", "family": "dipole layers between amorphous silica and largely crystalline hafnia", "design": {"dopant": "Zr", "codopant": "Pm", "share": 25}, "added_cations_1e14_per_cm2": {"Pm": 1.81, "Zr": 5.44}, "method": "Learned potentials made this structure. NEP89 quenched the two films, and PET-MAD relaxed them, and then, with every mass set to 25 u, melted the middle of the stack at 5000 K, held it at 3200 K for 4.5 ps, cooled it to 1400 K in 9 ps and then to 100 K, and relaxed it. r²SCAN in our DFT code at 500 eV (PAW, Γ point, dipole correction) then relaxed it for up to 12 steps, towards 0.12 eV/Å. Atoms tagged 0 stayed where the potentials put them, and those tagged 2 moved as one body. The undoped stacks' and crystalline oxides' values were calculated beforehand in our DFT code, with the same PAW files. A threshold shift is the vacuum step of a blank, which is the same stack with a layer of HfO₂, less this stack's. The learned potential is poor for open 4f shells, so it melted La in place of Pm, and only the DFT relaxation tells the two apart. There Pm is trivalent, with its 4f electrons held in the core, so their levels are left out of the gap.", "check_against_measurements": "This method missed its check: for six elements, differences between mean shifts were 0.32 V off, where 0.25 was allowed and predicting no change gives 0.44. That supports a large change's direction, and not its size. The other quantities are unchecked. No measured shift was compared for Pm. No measured shift was compared for Zr.", "limits": "There is no silicon channel, gate metal or fixed charge, and the layer was put at the interface by hand. The potentials have no explicit long-range electrostatics. PET-MAD's energies favour large dipoles more than r²SCAN's do, so it probably exaggerates differences between layers. The slab's free faces can set its gap. The melt's height is fixed by an assumed volume for each oxide, which the added thickness mostly repeats.", "note": "This is one small glass. Its step scatters from glass to glass by 0.6 to 1.2 V, depending on the layer, so only the mean of many is a prediction. A state's shares are as our DFT code divides it among the atoms, and another division would give other shares.", "caution": "Some of these results are doubtful; see the notes after them.", "zero_of_the_shifts": "The blank only adds HfO₂ to HfO₂, which should shift nothing, yet its vacuum step lies 0.26 ± 0.05 V from that of the stack with no layer, for an unknown cause. So the zero of these shifts is unsure by about that much, and those from the blank were mostly more negative than the measured ones. This layer's mean shift is negative from the blank and positive from the stack with no layer, so the calculation doesn't show which way it moves a threshold.", "threshold_shift_of_all_cells_V": {"mean": -0.224, "standard_error": 0.069, "cells": 126, "mean_from_the_stack_with_no_layer": 0.037}, "r2SCAN": {"vacuum_step_hafnia_less_silica_eV": -0.777, "slab_gap_eV": 3.67, "highest_filled_state_shares": {"Si": 0.0, "O": 0.93, "Hf": 0.06, "Zr": 0.0, "Pm": 0.0}, "lowest_empty_state_shares": {"Si": 0.01, "O": 0.36, "Hf": 0.04, "Zr": 0.58, "Pm": 0.01}, "threshold_shift_V": -0.732, "largest_force_left_eV_per_angstrom": 0.082, "dopants": {"Pm": {"effective_coordination_number": 4.27, "oxygen_bond_angstrom": 2.298, "share_of_its_oxygens_on_Si": 0.33, "share_of_its_oxygens_on_Hf": 0.78}, "Zr": {"effective_coordination_number": 5.48, "oxygen_bond_angstrom": 2.092, "share_of_its_oxygens_on_Si": 0.3, "share_of_its_oxygens_on_Hf": 0.63}}, "Si_O_Si_bridges": 42, "oxygens_on_one_Si": 12, "O_O_bonds": 0}, "structure_from_the_learned_potentials": {"cell_angstrom": [10.5, 10.5, 30.0], "elements": "Si O O O O O O Si O Si O O Si O Si Si O O O O O O O Si O Si Si Si O Si O O Si O Si O O O Si Si O O O O O O Si Si O O O O O O Si Si O O O O O Si Si O O O O Si O Si O Si O Hf Hf O Hf Hf Hf O O Hf Hf O O Hf Hf O Hf O O O O O O O Hf O Hf Hf O O O Hf O O O O O O Hf O O Hf O O O Hf O O O Hf O O O Hf O Hf O O O O O O O Hf Hf O Hf Hf O O O O O O Zr O Pm O O Zr Zr O O O O Zr O Zr O Zr O O Pm O O", "tags": "00010101010100010110011010101001110000010110100111100011001011001011111012222121222122121121212221111221221122111111122222211221112121211221211111111111111111111111111", "positions_angstrom": [[4.192, 7.309, 6.601], [10.113, 2.678, 7.277], [5.676, 0.878, 5.479], [3.798, 3.441, 10.397], [7.445, 2.252, 6.984], [4.423, 4.955, 12.547], [2.158, 2.069, 6.756], [5.296, 8.774, 12.18], [2.629, 6.923, 6.374], [2.642, 0.548, 17.711], [1.363, 6.406, 8.702], [2.408, 5.652, 11.027], [7.486, 5.762, 8.935], [6.693, 7.176, 8.822], [5.198, 10.013, 6.298], [8.692, 0.256, 10.101], [8.448, 8.192, 6.734], [7.741, 5.318, 10.471], [8.957, 7.687, 11.107], [10.499, 6.681, 6.334], [5.989, 3.708, 5.611], [2.329, 0.84, 16.163], [1.053, 7.912, 10.786], [3.377, 1.341, 7.551], [10.402, 8.686, 13.013], [1.363, 6.176, 7.074], [9.716, 9.331, 14.344], [5.959, 2.256, 6.361], [4.441, 0.008, 14.828], [1.162, 3.162, 7.437], [6.44, 9.789, 7.319], [8.544, 5.64, 12.844], [1.169, 6.357, 10.292], [10.043, 10.145, 10.799], [8.837, 1.728, 7.582], [5.156, 6.067, 6.242], [8.263, 9.516, 9.138], [6.666, 4.734, 7.981], [5.213, 7.354, 9.439], [2.295, 1.724, 12.891], [4.788, 8.552, 5.695], [6.394, 1.186, 13.522], [4.823, 5.894, 10.078], [4.737, 2.256, 7.461], [3.918, 2.064, 13.121], [1.644, 3.34, 8.993], [6.424, 5.077, 6.387], [7.463, 0.089, 12.857], [7.75, 0.669, 11.369], [2.669, 7.468, 18.618], [2.152, 0.132, 13.163], [8.926, 6.031, 8.252], [8.643, 1.626, 9.189], [3.774, 10.405, 6.967], [4.789, 0.74, 13.435], [8.936, 6.074, 11.379], [4.245, 7.67, 8.199], [7.83, 5.786, 5.887], [5.248, 8.426, 10.611], [1.404, 4.589, 6.751], [1.602, 2.586, 14.054], [10.251, 8.643, 11.406], [8.938, 6.659, 6.741], [8.978, 0.225, 6.969], [8.729, 0.042, 13.839], [2.813, 1.052, 9.048], [10.359, 5.544, 10.794], [2.562, 2.436, 9.98], [1.84, 2.04, 11.372], [3.872, 4.969, 11.025], [4.602, 7.714, 13.15], [8.029, 9.513, 7.527], [2.491, 1.971, 18.485], [9.486, 1.523, 24.094], [4.238, 9.356, 22.993], [0.739, 7.917, 24.518], [5.987, 1.521, 24.095], [0.692, 3.184, 18.996], [9.486, 6.772, 24.093], [0.793, 1.755, 20.549], [2.488, 8.24, 22.701], [7.736, 9.359, 22.996], [2.488, 6.769, 24.09], [4.18, 4.528, 20.824], [0.734, 5.477, 24.46], [0.737, 4.106, 22.992], [9.455, 5.726, 20.358], [7.732, 5.479, 24.467], [2.495, 0.689, 20.523], [6.04, 1.904, 18.818], [7.738, 2.671, 24.52], [7.895, 5.518, 16.488], [5.987, 2.992, 22.705], [2.602, 4.952, 15.211], [7.738, 7.92, 24.521], [4.236, 7.918, 24.519], [7.736, 4.109, 22.995], [4.555, 3.071, 16.349], [4.441, 8.453, 19.059], [5.904, 0.657, 20.417], [7.762, 4.363, 20.832], [2.487, 2.989, 22.7], [4.235, 2.668, 24.519], [0.602, 8.435, 19.1], [7.732, 0.23, 24.469], [9.475, 0.27, 22.51], [7.736, 1.638, 20.675], [1.771, 10.116, 18.704], [0.74, 2.668, 24.518], [2.483, 0.265, 22.508], [2.574, 5.734, 20.301], [9.223, 7.166, 18.675], [0.711, 6.888, 20.386], [5.842, 4.709, 16.741], [4.036, 10.218, 17.721], [0.585, 3.081, 16.81], [0.764, 4.382, 20.75], [0.738, 9.356, 22.992], [9.486, 8.244, 22.705], [5.982, 0.269, 22.509], [0.734, 0.227, 24.462], [4.237, 4.107, 22.992], [2.484, 5.515, 22.508], [9.485, 1.96, 18.847], [8.843, 8.295, 15.213], [5.987, 6.769, 24.094], [5.981, 5.518, 22.507], [5.903, 5.75, 20.388], [6.215, 4.635, 18.733], [7.741, 6.88, 20.729], [4.238, 0.226, 24.464], [4.178, 1.616, 20.747], [5.988, 8.242, 22.706], [4.173, 9.608, 20.684], [9.475, 5.519, 22.508], [9.52, 0.576, 20.404], [7.704, 8.423, 19.417], [9.487, 2.993, 22.705], [2.487, 1.52, 24.092], [9.192, 3.873, 16.197], [4.237, 5.476, 24.463], [2.756, 7.682, 15.209], [6.064, 7.28, 18.83], [0.688, 7.812, 17.131], [6.225, 9.777, 18.847], [4.622, 10.252, 12.176], [2.131, 6.351, 16.824], [0.726, 9.641, 20.885], [7.031, 4.037, 13.069], [0.076, 5.547, 16.09], [6.807, 9.112, 12.736], [7.707, 3.074, 19.175], [9.327, 6.956, 16.588], [7.739, 9.655, 20.952], [9.392, 9.632, 18.958], [4.382, 6.103, 16.603], [9.477, 4.448, 18.745], [2.381, 9.656, 14.861], [5.882, 5.159, 14.702], [4.15, 6.116, 14.341], [0.444, 9.842, 15.224], [2.353, 3.05, 15.832], [2.047, 4.882, 18.426], [7.48, 2.992, 16.98], [5.872, 1.117, 16.768], [8.618, 3.351, 14.471], [4.232, 6.978, 20.514]]}, "structure_after_r2SCAN": {"cell_angstrom": [10.5, 10.5, 30.0], "elements": "Si O O O O O O Si O Si O O Si O Si Si O O O O O O O Si O Si Si Si O Si O O Si O Si O O O Si Si O O O O O O Si Si O O O O O O Si Si O O O O O Si Si O O O O Si O Si O Si O Hf Hf O Hf Hf Hf O O Hf Hf O O Hf Hf O Hf O O O O O O O Hf O Hf Hf O O O Hf O O O O O O Hf O O Hf O O O Hf O O O Hf O O O Hf O Hf O O O O O O O Hf Hf O Hf Hf O O O O O O Zr O Pm O O Zr Zr O O O O Zr O Zr O Zr O O Pm O O", "tags": "00010101010100010110011010101001110000010110100111100011001011001011111012222121222122121121212221111221221122111111122222211221112121211221211111111111111111111111111", "positions_angstrom": [[4.192, 7.309, 6.601], [10.113, 2.678, 7.277], [5.676, 0.878, 5.479], [3.791, 3.428, 10.371], [7.445, 2.252, 6.984], [4.418, 4.934, 12.503], [2.158, 2.069, 6.756], [5.244, 8.773, 12.189], [2.629, 6.923, 6.374], [2.386, 0.644, 17.627], [1.363, 6.406, 8.702], [2.403, 5.654, 11.012], [7.486, 5.762, 8.935], [6.693, 7.176, 8.822], [5.198, 10.013, 6.298], [8.668, 0.259, 10.103], [8.448, 8.192, 6.734], [7.738, 5.304, 10.463], [8.927, 7.689, 11.06], [10.499, 6.681, 6.334], [5.989, 3.708, 5.611], [2.137, 0.916, 16.066], [1.025, 7.914, 10.801], [3.377, 1.341, 7.551], [10.305, 8.672, 13.013], [1.363, 6.176, 7.074], [9.599, 9.364, 14.314], [5.959, 2.256, 6.361], [4.353, 0.074, 14.836], [1.162, 3.162, 7.437], [6.44, 9.789, 7.319], [8.452, 5.725, 12.844], [1.151, 6.362, 10.299], [10.013, 10.158, 10.812], [8.837, 1.728, 7.582], [5.156, 6.067, 6.242], [8.263, 9.516, 9.138], [6.666, 4.734, 7.981], [5.213, 7.354, 9.439], [2.183, 1.723, 12.856], [4.788, 8.552, 5.695], [6.299, 1.229, 13.455], [4.816, 5.881, 10.042], [4.737, 2.256, 7.461], [3.801, 2.051, 13.078], [1.644, 3.34, 8.993], [6.424, 5.077, 6.387], [7.387, 0.136, 12.827], [7.676, 0.664, 11.324], [2.449, 7.548, 18.509], [2.022, 0.131, 13.122], [8.926, 6.031, 8.252], [8.643, 1.626, 9.189], [3.774, 10.405, 6.967], [4.702, 0.759, 13.418], [8.909, 6.088, 11.381], [4.245, 7.67, 8.199], [7.83, 5.786, 5.887], [5.234, 8.419, 10.617], [1.404, 4.589, 6.751], [1.467, 2.608, 13.98], [10.21, 8.646, 11.402], [8.938, 6.659, 6.741], [8.978, 0.225, 6.969], [8.675, 0.105, 13.775], [2.813, 1.052, 9.048], [10.345, 5.554, 10.829], [2.55, 2.428, 9.974], [1.771, 2.048, 11.328], [3.862, 4.959, 10.991], [4.559, 7.697, 13.143], [8.029, 9.513, 7.527], [2.244, 2.062, 18.401], [9.218, 1.64, 24.006], [3.971, 9.473, 22.905], [0.472, 8.034, 24.429], [5.719, 1.638, 24.006], [0.44, 3.276, 18.927], [9.218, 6.889, 24.005], [0.542, 1.853, 20.462], [2.22, 8.357, 22.612], [7.468, 9.476, 22.908], [2.22, 6.886, 24.002], [3.923, 4.643, 20.726], [0.466, 5.594, 24.372], [0.47, 4.223, 22.903], [9.195, 5.822, 20.265], [7.464, 5.596, 24.378], [2.244, 0.783, 20.44], [5.743, 2.04, 18.79], [7.47, 2.788, 24.432], [7.679, 5.525, 16.426], [5.72, 3.109, 22.617], [2.389, 4.997, 15.126], [7.471, 8.038, 24.433], [3.969, 8.035, 24.431], [7.468, 4.226, 22.906], [4.317, 3.073, 16.294], [4.186, 8.547, 18.979], [5.636, 0.76, 20.337], [7.512, 4.47, 20.748], [2.22, 3.106, 22.611], [3.967, 2.785, 24.431], [0.336, 8.525, 18.995], [7.465, 0.347, 24.381], [9.208, 0.387, 22.421], [7.481, 1.737, 20.6], [1.493, 10.204, 18.583], [0.472, 2.785, 24.43], [2.215, 0.382, 22.42], [2.328, 5.843, 20.219], [8.962, 7.25, 18.587], [0.458, 6.991, 20.281], [5.648, 4.691, 16.681], [3.781, 10.318, 17.656], [0.365, 3.124, 16.744], [0.497, 4.49, 20.665], [0.47, 9.473, 22.904], [9.218, 8.361, 22.617], [5.715, 0.386, 22.421], [0.466, 0.344, 24.374], [3.969, 4.224, 22.904], [2.216, 5.632, 22.419], [9.232, 2.048, 18.762], [8.657, 8.365, 15.157], [5.72, 6.886, 24.005], [5.714, 5.635, 22.419], [5.649, 5.858, 20.303], [6.0, 4.736, 18.662], [7.487, 6.993, 20.644], [3.97, 0.344, 24.376], [3.91, 1.717, 20.686], [5.72, 8.36, 22.617], [3.923, 9.718, 20.588], [9.207, 5.636, 22.42], [9.266, 0.672, 20.312], [7.448, 8.522, 19.326], [9.219, 3.111, 22.617], [2.22, 1.637, 24.004], [8.974, 3.884, 16.155], [3.969, 5.593, 24.375], [2.613, 7.72, 15.167], [5.799, 7.383, 18.758], [0.446, 7.826, 17.054], [5.988, 9.899, 18.719], [4.523, 10.227, 12.193], [1.901, 6.395, 16.743], [0.464, 9.739, 20.785], [6.923, 4.175, 13.059], [-0.151, 5.57, 15.999], [6.743, 9.149, 12.746], [7.446, 3.156, 19.114], [9.1, 6.971, 16.505], [7.467, 9.756, 20.853], [9.136, 9.727, 18.862], [4.188, 6.087, 16.515], [9.228, 4.532, 18.652], [2.262, 9.691, 14.829], [5.727, 5.146, 14.67], [3.996, 6.118, 14.319], [0.327, 9.843, 15.214], [2.147, 3.1, 15.773], [1.801, 4.966, 18.351], [7.214, 3.001, 16.91], [5.586, 1.179, 16.781], [8.423, 3.361, 14.428], [3.974, 7.098, 20.446]]}, "notes_on_the_results": {"known_limit": "Where our DFT code holds a lanthanide's 4f shell in the core, it uses pslibrary's PAW files with an added f projector. That projector was set by agreement with VASP, so a repeat in VASP isn't wholly independent. "}, "run_times": ["melt and quench of 2 cells with the learned potential PET-MAD, 64 runs (167 atoms): 2,367 to 5,759 s each on 4 vCPUs (AMD EPYC, Intel Xeon).", "r²SCAN relaxation in our DFT code, 127 runs (167 atoms): 127 to 958 s each on 16 vCPUs (AMD EPYC, Intel Xeon).", "HSE06 single point in our DFT code, 4 runs (167 atoms): 510 to 1,216 s each on 16 vCPUs (AMD EPYC, Intel Xeon)."]}